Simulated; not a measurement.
{"formula": "ZrFe6Sn6", "space_group": "P6/mmm", "property": "magnetic moments under pressure", "method": {"name": "r²SCAN, from cells of slightly less and more volume with the shape and atoms relaxed, at 0 K", "program": "dft", "known_error": "In our tests of r²SCAN on three strongly magnetic metals, the net moment's fall with pressure was within 12% of the measured one in two of them, but three times too small in YFe₂, and in 29 crystals whose d ln m/d ln V was 1 or more, another meta-GGA found no magnetic order in half, and typically differed by a factor of two in the rest."}, "notes": ["The values leave out spin–orbit coupling.", "The remaining notes are on the crystal's structure and ground state.", "r²SCAN puts the magnetic metals Cr, Fe and Co too low in energy beside many of their compounds, so one that has been made can seem unstable, most of all where that element is among its competing phases. r²SCAN puts grey tin, the reference for Sn, about 0.1 eV per atom too far below white tin, the metal (against the real difference in Mehl et al., arXiv:2010.07168). So a metal's formation energy can be about 0.1 eV too high for each Sn atom, as our fit to measured intermetallics also finds, with a wide scatter. That changes its energy above the hull only where elemental Sn is a competing phase.", "r²SCAN can give a metal moments that are too large, or that the real one lacks, and can choose the wrong order."], "values": {"log_moment_slope_with_log_volume": 0.7, "hydrostatic_bulk_modulus_GPa": 114}, "structure": {"cell": {"a": 5.361, "c": 8.937}, "sites": [["Zr", "1a", 0, 0, 0], ["Fe", "6i", 0.5, 0, 0.2478], ["Sn", "2c", "1/3", "2/3", 0], ["Sn", "2d", "1/3", "2/3", 0.5], ["Sn", "2e", 0, 0, 0.328]], "relaxed_in": "r²SCAN", "starting_structure": "a calculated one from the Materials Project"}, "ground_state": {"method": "r²SCAN", "program": "dft", "energy_above_hull_meV_per_atom": 59, "magnetic_order": "antiferromagnetic"}, "notes_on_the_results": {"notes": ["With 2% less and more volume (steps of 0.02 in ln V), and the shape and atoms relaxed, in the same magnetic order, the pressure changes by +2.39 and −2.16 GPa, which is a bulk modulus of 114 GPa. Each 1% of volume changes a by 0.33% and c by 0.33%.", "The integral of the spin density's size, which is 1.39 μB per atom, changes by −1.40% when squeezed and by +1.38% when stretched, so d ln m/d ln V is 0.70."]}, "run_times": {"this_property": ["r²SCAN relaxation in a fixed cell, 5 runs (13 atoms, 486 k-points, spin-polarised): from 35 s (1 step) to 68 s (2 steps) on 16 vCPUs (Intel Xeon), summing to 4.4 min."]}}